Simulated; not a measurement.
{"formula": "CuInW2O8", "space_group": "C2/c", "property": "point defect", "of": {"defect": "Mg on In's site"}, "method": {"name": "HSE06 supercell at one k-point, with the atoms held where r²SCAN left them after a search in PBEsol, and corrected for its size", "program": "VASP 6.6.1, with our DFT code for the band gap and the permittivities, and pydefect 0.10.1 for the correction"}, "notes": ["Charges from +1 to −1 were calculated, in a supercell of 96 atoms whose images lie 9.9 Å apart. There, at one mean-value k-point, away from Γ, VASP relaxed eight defect structures with PBEsol, and then, with r²SCAN, the best at each charge that the defect held. A relaxation stops, often at its first step in the second functional, once it is predicted to gain under 4 meV more in the first or 8 meV in the second, and that gain is counted. One that runs out of steps may have up to 50 meV left. The size correction (after Kumagai and Oba) uses a static permittivity of 14 to 22 by axis.", "The remaining notes are on the crystal's structure and ground state.", "r²SCAN puts Cu's and Ag's filled d levels too high, so such a compound's gap is typically 0.8 to 1.5 eV too narrow, and can close."], "caution": "Some of these results are doubtful; see the notes after them.", "structure": {"cell": {"a": 9.583, "b": 11.667, "c": 4.97, "beta": 91.46}, "sites": [["Cu", "4e", 0, 0.1554, 0.25], ["In", "4e", 0, 0.6619, 0.25], ["W", "8f", 0.2412, 0.0883, 0.7474], ["O", "8f", 0.1187, 0.1877, 0.5963], ["O", "8f", 0.1292, 0.3178, 0.1024], ["O", "8f", 0.1454, 0.4474, 0.5618], ["O", "8f", 0.1419, 0.0502, 0.0563]], "relaxed_in": "r²SCAN", "starting_structure": "a measured one from the Crystallography Open Database"}, "values": {"stable_charges": null, "transition_levels": null}, "ground_state": {"method": "r²SCAN", "program": "our DFT code", "energy_above_hull_meV_per_atom": 0, "magnetic_order": "none"}, "notes_on_the_results": {"notes": ["VASP then ran HSE06 on two of the defect's structures and on the perfect cell, with the atoms held. Those are the states that were stable in r²SCAN or might become so, and the hybrid hasn't tested any other charge. The valence-band top is the perfect cell's highest level, moved by r²SCAN's step from its k-point to the true top, and the gap of 1.7 eV is HSE06's by our DFT code. These values leave out spin–orbit coupling, which hardly changes the ground state's gap.", "Its levels in HSE06 aren't settled, since not every run finished soundly.", "Counting from the valence-band top, the study from r²SCAN's energies, in the same gap, has (0/−1) shallow, about 0.09 eV from the valence-band top by a hydrogen-like model.", "These further numbers aren't settled. HSE06 has only a state at a charge of −1, and so no level."], "on_the_method": {"known_error": "Only two deep acceptors' levels were checked, which were 0.06 and 0.13 eV deeper than measured."}}, "run_times": {"this_property": ["Our DFT code, r²SCAN single point (24 atoms, 36 k-points): 14 s on 4 vCPUs (AMD EPYC).", "Our DFT code, HSE06 single point with band energies (24 atoms, 54 k-points, bands at 4 k-points): 4.3 min on 16 vCPUs (AMD EPYC).", "Our DFT code, r²SCAN single point with band energies (24 atoms, 90 k-points, bands at 4 k-points): 10 s on 16 vCPUs (AMD EPYC).", "Our DFT code, r²SCAN DFPT Γ-point phonons, permittivity and Born charges with their ground state (24 atoms, 80 k-points, further k-points of its own for the field's response): 4.9 min on 16 vCPUs (AMD EPYC).", "pydefect, finite-size charge corrections, 8 runs: 2 s each on 4 vCPUs (Intel Xeon), summing to 16 s.", "Its runs, timed or not, include those on the perfect crystal, and the semilocal search for the defect's structures."]}}